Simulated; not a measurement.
{"formula": "Fr2TlYI6", "space_group": "Fm-3m", "property": "refractive index and optical absorption", "method": {"name": "r²SCAN+rVV10 by independent particles, moved to HSE06's gap, without excitons, local fields, phonons or spin–orbit coupling", "program": "dft", "known_error": "In our tests on 54 crystals with direct gaps over 1.2 eV, it missed the refractive index measured below the gap by 3% on average, while Abbe numbers were about a quarter too high, and absorption near the edge was often only half the measured."}, "notes": ["If p, d or f levels of Tl and I form a band edge, spin–orbit coupling mixes them, which can brighten a weak or forbidden transition, though not one that parity forbids.", "The onsets share the error of HSE06's gap. In our tests on ten halides of Tl or Pb, HSE06 without spin–orbit coupling missed the measured gap by 0.3 eV on average, either way.", "In our tests on five halides of Tl or Pb, HSE06's gap with the coupling was 0.4 to 1.0 eV narrower than the measured one.", "The remaining notes are on the crystal's structure and ground state.", "Nearly all the compounds of Fr from which the hull is built are copies of like elements' compounds, so a missing competing phase is likelier than usual.", "The gap of a halide in r²SCAN+rVV10 is typically 25 to 35% too narrow, by our tests.", "With spin–orbit coupling a gap in r²SCAN+rVV10 is usually too narrow, so it needn't be nearer the real one than the gap without."], "caution": "Some of these results are doubtful; see the notes after them.", "values": {"refractive_index_at_long_wavelengths": 1.98, "electronic_permittivity": 3.91, "refractive_index_at_589_nm": 2.06, "abbe_number": 16, "onset_of_direct_absorption_at_1_per_μm_eV": 3.97, "onset_above_band_gap_eV": 0.22, "onset_of_direct_absorption_at_10_per_μm_eV": 4.43, "direct_absorption_at_589_nm_per_μm": 0, "efficiency_of_an_ideal_solar_cell_0.5_μm_thick_by_direct_absorption_percent": 0.1}, "structure": {"cell": {"a": 12.57}, "sites": [["Fr", "8c", 0.25, 0.25, 0.25], ["Tl", "4a", 0, 0, 0], ["Y", "4b", 0.5, 0.5, 0.5], ["I", "24e", 0.2616, 0, 0]], "relaxed_in": "r²SCAN+rVV10", "starting_structure": "a guess, made by putting other elements into another crystal's structure, with its cell estimated from like compounds, by learned potentials and a fit to DFT's volumes"}, "ground_state": {"method": "r²SCAN+rVV10", "program": "dft", "energy_above_hull_meV_per_atom": 41, "magnetic_order": "none"}, "notes_on_the_results": {"notes": ["Every transition is moved up by 0.44 eV, which makes the least direct gap 3.75 eV, as in HSE06. That is also its band gap.", "The transition across r²SCAN+rVV10's least direct gap, at L, is weak: its Kane energy 2|p|²/m is 0.18 eV, as a mean over polarisations. The first transition at that point whose mean Kane energy is 1 eV or more lies 0.65 eV higher.", "Up to 11 eV, the mean ε₂, smoothed by 0.1 eV, has peaks of 9.1 at 4.8 eV, 5.5 at 7.1 eV and 3.4 at 9.2 eV.", "Spin–orbit coupling, which is left out, narrows the least direct gap by 0.31 eV, and may move the onsets by as much."]}, "run_times": {"this_property": ["HSE06 single point with band energies (10 atoms, 16 k-points, bands at 2 k-points): 13 s on 32 vCPUs (AMD EPYC).", "r²SCAN+rVV10 single point with independent-particle optics, 2 runs (10 atoms, 4×4×4 k-mesh): 31 s (1 k-point for the optics, 35 empty bands) and 3.2 min (86 empty bands, k·p interpolation between the k-points) on 4 vCPUs (Intel Xeon).", "Together these used 22 vCPU-minutes."]}}